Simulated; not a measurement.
{"formula": "CaPtAl", "space_group": "Pnma", "property": "plasma frequency and Fermi velocity", "method": {"name": "r²SCAN", "program": "The DFT code and BoltzTraP2 26.3.1", "known_error": "In our tests on 28 metals, its plasma frequencies missed the measured ones by 13% in the median and were mostly too high, most of all in the magnets Fe and FeSn, at 1.7 and 2.6 times the measured."}, "notes": ["BoltzTraP2 interpolated the bands from 2655 irreducible k-points. The sums over the Fermi surface are at 300 K, without spin–orbit coupling. The plasma frequency is Drude's, unscreened. All electrons are taken to have one mean free path λ, which isn't calculated. Correlations that make electrons heavier are left out."], "caution": "The crystal's structure or ground state is in some doubt; see the notes after the results.", "structure": {"cell": {"a": 7.143, "b": 4.276, "c": 7.815}, "sites": [["Ca", "4c", 0.0247, 0.25, 0.1753], ["Pt", "4c", 0.2865, 0.25, 0.8802], ["Al", "4c", 0.1409, 0.25, 0.5626]], "relaxed_in": "r²SCAN", "starting_structure": "a measured one from the Crystallography Open Database"}, "values": {"plasma_frequency_eV": 4.15, "rms_fermi_velocity_1e5_m_per_s": 5.48, "resistivity_times_mean_free_path_1e-16_ohm_m2": 16.5, "lowest_plasma_frequency_eV": 2.98, "highest_plasma_frequency_eV": 5.23, "resistivity_times_mean_free_path_along_best_axis_1e-16_ohm_m2": 10.1, "resistivity_times_mean_free_path_along_worst_axis_1e-16_ohm_m2": 35.3}, "ground_state": {"method": "r²SCAN", "program": "dft", "energy_above_hull_meV_per_atom": 0, "magnetic_order": "none"}, "notes_on_the_results": {"notes": ["The plasma frequency is 5.23 eV along b, 3.92 along a and 2.98 along c, with a root mean square of 4.15.", "The resistivity times λ is 10.1 × 10⁻¹⁶ Ω m² along b, 18.2 along a and 35.3 along c, with a harmonic mean of 16.5.", "The remaining notes are on the crystal's structure and ground state.", "Learned potentials relaxed some other structures of this formula and put them higher, and DFT didn't calculate them, so one may still be lower."]}, "run_times": {"this_property": ["r²SCAN single point with band energies, 11 runs (12 atoms, 180 k-points): from 6 s (bands at 69 k-points) to 43 s (bands at 1,001 k-points) on 16 vCPUs (AMD EPYC), summing to 4.1 min.", "BoltzTraP2, band interpolation and Boltzmann transport, 5 runs (12 atoms, 8 bands): from 4 s (69 irreducible k-points) to 39 s (2,655 irreducible k-points) on 4 vCPUs (Intel Xeon), summing to 62 s.", "Together these used 69 vCPU-minutes."]}}